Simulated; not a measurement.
{"step": "SiFI* → SiF* + I*", "face": "hexagonal MoSi₂(10-11)", "about": "Part of a network of reactions for the thermal atomic layer deposition of MoSi2 on itself. The slab was cut from the crystal at rev-vdW-DF2's lattice (a = 4.612, c = 6.600 Å), and is 6.8 Å thick, with its lowest 45% of atoms held and Si outermost. In rev-vdW-DF2 it had the lowest surface energy, by only 0.7%, of 24 endings of 6 low-index faces that aren't polar, each in its smallest cell, at chemical potentials midway between those of the film's equilibria with its two neighbouring solids. In rev-vdW-DF2's tests of this slab with Cl, CO and an adatom, a finer k-mesh than the energies' moved an energy of adsorption by up to 0.02 eV (1.5%), a wider cell (where the site was the same) by 0.02 eV (1.3%), and more held layers by 0.03 eV (2.0%), where the percentages are of those energies' mean size. The solid MoSi2 of a cycle's reactions is the usual form, against which this one's static energy is +0.028 eV an atom in rev-vdW-DF2. The film is taken to be this form of the crystal, though it may grow in another, or be amorphous.", "method": "Plane-wave PAW DFT in our DFT code. rev-vdW-DF2 made the structures and vibrations, from starts that learned potentials proposed, and r²SCAN+rVV10, optB88-vdW and RPBE are single points on those structures. optB88-vdW is close kin to rev-vdW-DF2, so their agreement shows little, and RPBE has no dispersion, so it binds large fragments too weakly. A star marks what is adsorbed. Each fragment is alone in its cell on a clean face, where a film that grows is crowded and rough. Energies are electronic, with no zero-point energy unless they say so. The slab is Mo18Si42, with its lowest 27 atoms held, in a cell of 1.07 nm² by 22.5 Å, with a dipole correction. Its k-mesh is 2×2 shifted for structures and 3×3 for energies, which are extrapolated from a Gaussian smearing of 0.2 eV. Each energy had a search for lower electronic states. rev-vdW-DF2's also tested for a magnet, and the other methods have spin only where it found one. Wavenumbers are with the slab held still, so by the reduced mass the stretch of a bond to one of its atoms is too low, by up to about half where that atom is much the lighter. Reactants and products are each at their lowest found, and apart, from runs that aren't among those timed here. Atoms count as bonded within 1.22 times the sum of their covalent radii plus 0.1 Å, and hollows of different stacking aren't told apart.", "search": "The learned potential PET-MAD began 18 scans and 40 guesses with the bonds half made, and refined the lowest, which it also tried at 24 other places. Another learned potential climbed from 32 copies of the lowest tops. DFT tried 3 of the lowest paths, and a lower one may exist. Moves between sites and conformers are taken to be faster than the step. One calculator jumped between all these structures, which is the likely cause of any warning on its trajectory's energy.", "known_errors": ["Against 15 barriers of small molecules on Ru, Rh, Ir and NiAl, derived from measurements (three are those of functionals that match molecular beams, one of them RPBE), the mean absolute error was 0.41 eV (46% of the mean size) in rev-vdW-DF2, 0.50 (55%) in r²SCAN+rVV10, 0.35 (39%) in optB88-vdW and 0.16 (18%) in RPBE. On average rev-vdW-DF2 put the 7 from the gas 0.56 eV (77%) too low, the 5 splittings on the surface 0.29 eV (31%) too low and the 3 recombinations 0.28 eV (22%) too high. In rev-vdW-DF2, 29 differences between them of over 0.2 eV (0.87 on average) were 58% off, and 86% had the right sign. So rev-vdW-DF2 missed our pass mark (0.2 eV and 25%, with differences under 50% off and 85% right in sign). RPBE met it. Trends between faces are barely tested. No measured case had a halogen, a precursor or a large ligand, or was on Mo or a silicide.", "A random 162 steps were searched again on PET-MAD alone, about three times as hard and from another seed. In rev-vdW-DF2 its top was over 0.1 eV lower (about 14% of a typical barrier) in 24, and that much higher in 11. Only 10 of the lower ones were converged saddles that lead to the products, and those were at most 0.5 eV lower.", "As a test of the program alone, VASP made r²SCAN+rVV10 single points on the same structures for 1099 steps of smaller fragments without spin. Its barriers differed from our DFT code's by a mean 0.004 eV (0.6% of their mean size), and by at most 0.03."], "outcome": "The top is a saddle that was converged on DFT's forces, with a negative curvature along its mode. DFT relaxations from its two sides gave the structures before and after it. Those could stop at 0.05 eV/Å, so either may be a shelf and no true minimum.", "top_above_the_reactants_eV": {"rev-vdW-DF2": 0.36, "r²SCAN+rVV10": 0.33, "optB88-vdW": 0.38, "RPBE": 0.32, "range": "0.06 eV, 17% of their mean size (0.05 eV without RPBE)"}, "reaction_energy_eV": {"rev-vdW-DF2": -0.51, "r²SCAN+rVV10": -0.64, "optB88-vdW": -0.42, "RPBE": -0.5, "range": "0.22 eV, 43% of their mean size (0.22 eV without RPBE)", "signs": "agree"}, "rates": {"about": "By transition-state theory, at kT/h over the highest in free energy of the top and the two sides, with no tunnelling, diffusion or count of equivalent paths. Where two fragments meet, a constant is per site, and is to be multiplied by both coverages. The adsorbate's atoms vibrate harmonically on a rigid slab, with imaginary modes and those under 50 cm⁻¹ raised to that, which understates the entropy of what is loosely bound.", "°C": [200, 300, 400], "forward": {"rev-vdW-DF2_zero_point_change_to_the_top_eV": -0.01, "rev-vdW-DF2_prefactor_over_the_top_at_300_°C_per_s": "3.5e+12", "log10_rate_constant_per_s": {"rev-vdW-DF2": [8.8, 9.5, 10.0], "r²SCAN+rVV10": [9.1, 9.7, 10.1], "optB88-vdW": [8.5, 9.3, 9.8], "RPBE": [9.2, 9.8, 10.2], "range": [0.7, 0.5, 0.4], "range_without_RPBE": [0.6, 0.4, 0.3]}}, "backward": {"rev-vdW-DF2_zero_point_change_to_the_top_eV": -0.01, "rev-vdW-DF2_prefactor_over_the_top_at_300_°C_per_s": "4.9e+12", "log10_rate_constant_per_s": {"rev-vdW-DF2": [3.5, 5.1, 6.2], "r²SCAN+rVV10": [2.4, 4.2, 5.5], "optB88-vdW": [4.2, 5.7, 6.8], "RPBE": [3.9, 5.5, 6.6], "range": [1.8, 1.5, 1.3], "range_without_RPBE": [1.8, 1.5, 1.3]}}}, "in_rev-vdW-DF2": {"apart": {"SiFI*": "Si to 1 Mo and 1 Si; I to 1 Si", "SiF*": "Si to 2 Mo and 3 Si", "I*": "I to 1 Mo and 1 Si"}, "along_the_path": {"before": {"eV_against_the_top_on_the_structures_mesh": -0.18, "parting_Si2–I3_Å": 2.53, "bonded": "Si to 1 Mo and 1 Si"}, "top": {"eV_against_the_top_on_the_structures_mesh": 0.0, "parting_Si2–I3_Å": 3.26, "bonded": "Si to 1 Mo and 2 Si; I to 1 Si"}, "after": {"eV_against_the_top_on_the_structures_mesh": -0.26, "parting_Si2–I3_Å": 4.06, "bonded": "Si to 1 Mo and 3 Si; I to 1 Si"}}, "at_the_top": {"bonds_to_the_slab_Å": {"Si2–Si(s)": [2.33, 2.71], "Si2–Mo(s)": [2.41], "I3–Si(s)": [2.59]}, "own_bonds_Å": {"F1–Si2": 1.61}, "bader_charge_e": -0.31, "bader_charges_e": {"F1": -0.86, "Si2": 0.95, "I3": -0.4}, "work_function_eV": {"clean": 5.07, "with_it": 5.13}, "d_band_centre_of_the_bonded_atoms_when_clean_eV": -0.1, "largest_move_of_a_slab_atom_Å": 0.84, "wavenumbers_cm-1": "67i 36 52 115 127 139 228 313 845", "structure_Å": "F1 0.00 0.00 2.38; Si2 0.56 0.14 0.88; I3 3.40 -1.02 2.00; Mo(s) 0.52 -0.97 -1.25; Si(s) -1.31 0.79 -0.97; Si(s) 1.80 2.01 0.25; Si(s) 2.89 -1.59 -0.48"}}, "notes_on_the_results": {"doubts": ["SiFI* moves an atom of the slab by 0.87 Å, so it doesn't simply lie on the face as that was cut.", "I* moves an atom of the slab by 0.85 Å, so it doesn't simply lie on the face as that was cut.", "The top moves an atom of the slab by 0.84 Å, so it doesn't simply lie on the face as that was cut."]}, "run_times": ["a search for a fragment's poses with the learned potential PET-MAD (63 atoms): 534 s on 16 vCPUs (Intel Xeon).", "a search for a step's saddles with the learned potential PET-MAD (63 atoms): 575 s on 16 vCPUs (AMD EPYC).", "rev-vdW-DF2 search for a saddle and its ends in our DFT code, with the learned potential PET-MAD choosing the steps, 2 runs (63 atoms): 447 to 650 s each on 16 vCPUs (Intel Xeon).", "rev-vdW-DF2 relaxation of a slab in our DFT code (60 atoms): 35 s on 16 vCPUs (Intel Xeon).", "rev-vdW-DF2 single point on a slab in our DFT code, with a search for lower electronic states, 3 runs (60 to 63 atoms): 17 to 267 s each on 16 vCPUs (AMD EPYC, Intel Xeon).", "r²SCAN+rVV10 single point on a slab in our DFT code, with a search for lower electronic states, 2 runs (60 to 63 atoms): 61 to 95 s each on 16 vCPUs (AMD EPYC, Intel Xeon).", "optB88-vdW single point on a slab in our DFT code, with a search for lower electronic states, 2 runs (60 to 63 atoms): 101 to 109 s each on 16 vCPUs (Intel Xeon).", "RPBE single point on a slab in our DFT code, with a search for lower electronic states, 2 runs (60 to 63 atoms): 34 to 37 s each on 16 vCPUs (Intel Xeon).", "searches for saddles and their ends with a learned potential, and not DFT (63 atoms): 20 s on one shared H100.", "rev-vdW-DF2 force constants of an adsorbate by finite differences in our DFT code (63 atoms): 387 s on 16 vCPUs (Intel Xeon)."]}